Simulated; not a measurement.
{"formula": "Mg3FeAl8Si10O36", "space_group": "C2", "property": "relaxed structure and formation energy", "method": {"name": "r²SCAN+U (U = 2.5 eV on Fe)", "program": "dft", "known_error": "On oxides and halides with a U in our tests, it missed measured formation enthalpies by 0.03 eV per atom and volumes by 1% on average. Its competing phases and elements may have used any of our builds. Put on one zero, their energies agreed within 0.13 meV per atom in nine of ten, but about one magnetic run in fifty ended in another state."}, "notes": ["A learned potential took the relaxation's first steps, and DFT finished it. No distortion of lower symmetry was looked for, except any that an order of spins or orbitals brings, so the crystal may be unstable against one.", "The hull is built from a list of measured and predicted phases of these elements, in the same method. Most of those were relaxed by a learned potential and then loosely by DFT, which in a few left the potential's cell as it was.", "The energies of the metals with a U, and of O₂, F₂ and Cl₂, each have a shift that is fitted to measured formation enthalpies.", "A label such as Mg1 counts that element's sites, in the structure's order.", "Our list of phases has no other structure of this formula, so none was compared.", "The relaxed crystal is itself among the listed phases, one from the Materials Project.", "In our tests on oxides, the gap in r²SCAN with a U missed measured ones by 0.5 eV on average, and was about as often too wide as too narrow.", "r²SCAN+U can choose the wrong magnetic order, or give one to a crystal that really has none."], "caution": "Some of these results are doubtful; see the notes after them.", "values": {"formation_energy_eV_per_atom": -3.172, "energy_above_hull_meV_per_atom": 3, "band_gap_eV": 3.51, "gap_is_direct": true, "least_direct_gap_eV": 3.51, "density_g_per_cm3": 2.55, "volume_Å3_per_atom": 13.48, "magnetic_order": "ferromagnetic", "kind_of_order_is_decided_in_this_method": false, "net_moment_μB_per_formula_unit": 4.0, "dimensions_of_bonding": 3, "is_polar": true, "nearest_neighbours_Å": {"Si–O": 1.58, "Al–O": 1.71, "Mg–O": 2.09, "Fe–O": 2.14}, "neighbours": {"Mg1, Mg2 and Mg3": "6 O at 2.09 to 2.12 Å [MgO₆ octahedron, angles 71 to 102°]", "Fe": "6 O (2 at 2.14, 2 at 2.15 and 2 at 2.18 Å) [FeO₆ octahedron, angles 70 to 103°]", "Al1, Al2, Al3 and Al4": "4 O at 1.71 to 1.78 Å [AlO₄ tetrahedron, angles 94 to 126°]", "Si1, Si2, Si3, Si4, Si5 and Si6": "4 O at 1.58 to 1.64 Å [SiO₄ tetrahedron, angles 98 to 120°]", "O1 and O2": "2 Si at 1.61 to 1.62 Å (177 to 178° apart)", "O3, O4, O5, O7, O8, O9, O13, O14 and O15": "1 Si at 1.63 to 1.64 Å, 1 Al at 1.76 to 1.78 Å (Si–O–Al 126 to 132°) and 1 Mg at 2.09 to 2.12 Å", "O6, O10 and O16": "1 Si at 1.63 to 1.64 Å, 1 Al at 1.75 to 1.78 Å (Si–O–Al 129 to 134°) and 1 Fe at 2.14 to 2.18 Å", "O11, O12, O17 and O18": "1 Si at 1.58 to 1.59 Å and 1 Al at 1.71 to 1.72 Å (Si–O–Al 164 to 179°)"}, "shortest_distances_of_other_pairs_Å": {"Mg–Si": 2.76, "Fe–Si": 2.82, "Mg–Al": 2.83, "Fe–Al": 2.89, "Al–Si": 3.03, "Si–Si": 3.23}, "lowest_mixture_of_other_formulas": [{"formula": "Mg2Al4Si5O18", "space_group": "Cccm", "share_of_atoms": 0.5, "formation_energy_eV_per_atom": -3.232, "structure_is_from": "the Materials Project"}, {"formula": "Al2SiO5", "space_group": "P-1", "share_of_atoms": 0.276, "formation_energy_eV_per_atom": -3.299, "structure_is_from": "the Materials Project"}, {"formula": "MgFeSi2O6", "space_group": "Pbca", "share_of_atoms": 0.172, "formation_energy_eV_per_atom": -2.829, "structure_is_from": "the Materials Project"}, {"formula": "SiO2", "space_group": "P3_221", "share_of_atoms": 0.052, "formation_energy_eV_per_atom": -3.12, "structure_is_from": "the Materials Project"}], "energy_above_that_mixture_meV_per_atom": 3}, "structure": {"cell": {"a": 9.755, "b": 17.137, "c": 9.352, "beta": 89.9}, "sites": [["Mg", "2a", 0, 0.0002, 0], ["Mg", "2a", 0, 0.3251, 0], ["Mg", "2b", 0, 0.3253, 0.5], ["Fe", "2b", 0, -0.0002, 0.5], ["Al", "4c", 0.1917, 0.2133, 0.7506], ["Al", "4c", 0.1923, 0.1122, 0.2495], ["Al", "4c", 0.247, 0.412, 0.5005], ["Al", "4c", 0.2508, 0.4122, 1.0003], ["Si", "2a", 0, 0.1627, 0], ["Si", "2b", 0, 0.1645, 0.5], ["Si", "4c", 0.0789, 0.4699, 0.7518], ["Si", "4c", 0.0779, 0.8543, 0.2496], ["Si", "4c", 0.236, 0.5274, 0.2486], ["Si", "4c", 0.2378, 0.7979, 0.7497], ["O", "4c", 0.0773, 0.4998, 0.2438], ["O", "4c", 0.0803, 0.8278, 0.7485], ["O", "4c", 0.0831, 0.1004, 0.0993], ["O", "4c", 0.083, 0.2263, 0.6002], ["O", "4c", 0.0838, 0.2252, 0.9016], ["O", "4c", 0.0864, 0.1026, 0.4031], ["O", "4c", 0.1006, 0.415, 0.61], ["O", "4c", 0.1039, 0.4147, 0.8922], ["O", "4c", 0.1023, 0.9097, 0.1091], ["O", "4c", 0.1055, 0.9073, 0.3928], ["O", "4c", 0.1876, 0.539, 0.7502], ["O", "4c", 0.1835, 0.7838, 0.2473], ["O", "4c", 0.1895, 0.3362, 0.1089], ["O", "4c", 0.188, 0.3354, 0.392], ["O", "4c", 0.1889, 0.9888, 0.8917], ["O", "4c", 0.1972, 0.9887, 0.6077], ["O", "4c", 0.2514, 0.6189, 0.2497], ["O", "4c", 0.2478, 0.706, 0.7515]], "relaxed_in": "r²SCAN+U (U = 2.5 eV on Fe)", "before_relaxation": {"source": "a calculated one from the Materials Project", "space_group": "C2", "cell": {"a": 9.852, "b": 17.331, "c": 9.44, "beta": 90.03}, "sites": [["Mg", "2a", 0, 0, 0], ["Mg", "2a", 0, 0.325, 0], ["Mg", "2b", 0, 0.3251, 0.5], ["Fe", "2b", 0, 0.0008, 0.5], ["Al", "4c", 0.1923, 0.2126, 0.7501], ["Al", "4c", 0.1926, 0.1125, 0.2495], ["Al", "4c", 0.2495, 0.4122, 0.5001], ["Al", "4c", 0.25, 0.4125, 1], ["Si", "2a", 0, 0.1626, 0], ["Si", "2b", 0, 0.1632, 0.5], ["Si", "4c", 0.0789, 0.4708, 0.75], ["Si", "4c", 0.0789, 0.854, 0.2495], ["Si", "4c", 0.2361, 0.5274, 0.2495], ["Si", "4c", 0.2364, 0.7977, 0.75], ["O", "4c", 0.0783, 0.4986, 0.2499], ["O", "4c", 0.0785, 0.8265, 0.7501], ["O", "4c", 0.0841, 0.1003, 0.0987], ["O", "4c", 0.0842, 0.225, 0.599], ["O", "4c", 0.0841, 0.2247, 0.9012], ["O", "4c", 0.0851, 0.1018, 0.4009], ["O", "4c", 0.1029, 0.4159, 0.6084], ["O", "4c", 0.1032, 0.4159, 0.8916], ["O", "4c", 0.1031, 0.9091, 0.1083], ["O", "4c", 0.1048, 0.9077, 0.3915], ["O", "4c", 0.1851, 0.5408, 0.75], ["O", "4c", 0.1852, 0.784, 0.2496], ["O", "4c", 0.1906, 0.3361, 0.108], ["O", "4c", 0.1905, 0.336, 0.3918], ["O", "4c", 0.1907, 0.989, 0.892], ["O", "4c", 0.1925, 0.9888, 0.608], ["O", "4c", 0.2493, 0.6187, 0.25], ["O", "4c", 0.2491, 0.7064, 0.7501]]}}, "notes_on_the_results": {"notes": ["Through its 6 O, each Mg shares edges with 2 Al and 1 Si, and corners with 2 Al and 4 Si. Through its 6 O, Fe shares edges with 2 Al and 1 Si, and corners with 2 Al and 4 Si. Through its 4 O, each Al shares edges with 0 to 2 Mg and 0 to 1 Fe, and corners with 0 to 2 Mg, 0 to 1 Fe and 4 Si. Through its 4 O, each Si shares edges with 0 to 2 Mg and 0 to 1 Fe, and corners with 0 to 2 Mg, 0 to 1 Fe, 3 to 4 Al and 0 to 1 Si (Si–O–Si 177 to 178°).", "The formation energy is relative to hcp Mg, Fe's fitted energy, fcc Al, diamond Si and O₂'s fitted energy.", "The magnetic order is undecided, since the lowest states are too close to rank with confidence. The spins lie 9.4 Å or more apart and hardly couple, so they would be paramagnetic at all but the lowest temperatures.", "Occupations of the d shells' natural orbitals, out of 1 for each spin, with U = 2.5 eV on Fe: Fe, majority 1.00 × 5 and minority 0.99, 0.10, 0.09, 0.02 × 2.", "The electrons with a U may settle in several states, and this is the lowest that a search found in this cell.", "The band gap is direct, at Γ. Both edges of the gap belong to the minority spin. The valence bands are as high at the zone-boundary point k = (0.5, 0.5, 0.5), to within 0.01 eV. Here k is in the reciprocal axes of the conventional cell."]}, "run_times": {"relaxation_and_ground_state": ["The learned potential PET-OMat, first guess at the structure, which DFT may not use (58 atoms): 20 s on 4 vCPUs (AMD EPYC).", "r²SCAN+U single point, 19 runs: from 11 s (58 atoms, 16 k-points, light settings) to 2.2 min (116 atoms, 32 k-points, spin-polarised) on 16 vCPUs (AMD EPYC), summing to 15 min.", "r²SCAN+U search for the lowest filling of the orbitals, 2 runs (58 atoms, 6 k-points, spin-polarised, light settings): 38 s to 5.1 min each on 16 vCPUs (AMD EPYC).", "r²SCAN+U relaxation (58 atoms, 16 k-points, spin-polarised, 6 steps): 77 s on 16 vCPUs (AMD EPYC).", "r²SCAN+U single point with band energies, 2 runs (58 atoms, 4×4×4 k-mesh, spin-polarised): 1.9 min (bands at 28 k-points) and 2.5 min (bands at 51 k-points) on 16 vCPUs (AMD EPYC).", "Together these used 7.1 vCPU-hours."]}}